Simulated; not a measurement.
{"formula": "CsCeAuSe3", "space_group": "Cmcm", "property": "electric field gradients and quadrupole couplings", "method": {"name": "r²SCAN+rVV10", "program": "dft", "known_error": "These runs use's own PAW data, which differ from the ground state's."}, "notes": ["The gradients are for atoms at rest. Vzz is the tensor's principal value of largest size. A coupling is the size of eQVzz/h, for the isotope's tabulated quadrupole moment Q (Stone, IAEA, INDC(NDS)-0833, 2021). A site's number counts its element's sites in the structure's order.", "Spin–orbit coupling is left out, which can move the gradients at and beside Ce and Au. In our tests it moved some heavy elements' by next to nothing, and Bi's in Bi₂Se₃ by over half.", "The remaining notes are on the crystal's structure and ground state.", "r²SCAN leaves the 4f electron of trivalent Ce at the Fermi level, which can make an insulator a metal. A partly filled 4f shell has several states in r²SCAN, and a calculation can end in one that is up to 0.1 eV per atom above the lowest.", "With spin–orbit coupling a gap in r²SCAN+rVV10 is usually too narrow, so it needn't be nearer the real one than the gap without."], "caution": "Some of these results are doubtful; see the notes after them.", "structure": {"cell": {"a": 4.229, "b": 15.69, "c": 10.799}, "sites": [["Cs", "4c", 0, 0.2539, 0.25], ["Ce", "4a", 0, 0, 0], ["Au", "4c", 0, 0.5424, 0.25], ["Se", "4c", 0, 0.9384, 0.25], ["Se", "8f", 0, 0.378, 0.5431]], "relaxed_in": "r²SCAN+rVV10", "starting_structure": "a calculated one, made by putting other elements into a structure from the Materials Project or the Crystallography Open Database and relaxing it with the learned potential PET-OMat"}, "values": {"sites": {"Cs": {"Vzz_1e21_V_per_m2": 5.7, "asymmetry": 0.49, "isotope": "133Cs", "quadrupole_coupling_size_MHz": 0.472, "highest_NQR_line_MHz": 0.099}, "Ce": {"Vzz_1e21_V_per_m2": null}, "Au": {"Vzz_1e21_V_per_m2": -9.33, "asymmetry": 0.02, "Vzz_axis": "along c", "isotope": "197Au", "quadrupole_coupling_size_MHz": 123, "highest_NQR_line_MHz": 61.7}, "Se1": {"Vzz_1e21_V_per_m2": -13.2, "asymmetry": 0.96}, "Se2": {"Vzz_1e21_V_per_m2": 18.1, "asymmetry": 0.03}}}, "ground_state": {"method": "r²SCAN+rVV10", "program": "dft", "energy_above_hull_meV_per_atom": 0, "magnetic_order": "none"}, "notes_on_the_results": {"notes": ["In 10²¹ V/m², Vzz comes out as +7.22 (asymmetry 0.10) at Ce. That isn't given as a value, since the f shell may be partly filled, and this calculation can't be relied on for which of its orbitals are filled.", "By Löwdin's projections in the DFT code, Au's d orbitals hold 9.67 electrons, and dxy + dx²−y² − (dxz + dyz)/2 − dz² is +0.07, with z along the axis of Vzz. These counts move charge from anions to cations, so they compare only between sites with like neighbours, and to about 0.03 electron. A positive imbalance makes Vzz more positive, but uneven p orbitals, which aren't counted, often outweigh it.", "The gradient at Au is less sure than the known error says. Those of linear gold(I) were 11 to 38% too small, and those of square-planar gold(III) up to 1.9 mm/s off, most of all where the measured one is near zero.", "Where the asymmetry is near 1, Vzz's sign and axis say little.", "The remaining notes are on the crystal's structure and ground state.", "At its size, the gap in r²SCAN+rVV10 is typically 20 to 40% too narrow, by our tests, and can be under half the real one.", "Its Ce comes out tetravalent, with no moment, which is doubtful in a compound without N, O, F or Cl: in our tests Ce was trivalent in all 30 such compounds that had a gap and a measured structure, though most of their formulas ask for that. So the real crystal, if it exists, may have moments on Ce, and then a narrower gap or none, whatever the method's usual error."]}, "run_times": {"this_property": ["r²SCAN+rVV10 single point with electric field gradients (12 atoms, 120 k-points): 33 s on 4 vCPUs (Intel Xeon).", "r²SCAN+rVV10 single point (12 atoms, 120 k-points): 2.2 min on 4 vCPUs (Intel Xeon).", "Together these used 11 vCPU-minutes."]}}